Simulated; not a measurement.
{"formula": "La2Au5Zn3", "space_group": "Ibam", "property": "Bader charges", "method": {"name": "r²SCAN, with Bader's analysis of the density", "program": "our DFT code", "known_error": "In our tests on over 100 crystals, our DFT code's and VASP's mean charges of an element differed by 0.01 e in the median, and by about 0.3 e at most, in perchlorates, where our DFT code's match a calculation with all the electrons."}, "notes": ["Sites are numbered by element in the order of the structure's list, and are given only where an element's atoms differ by 0.05 e or more.", "A Bader charge is not an oxidation state: in a salt it's usually smaller, and in an alloy it also counts how the atoms share the space.", "Our own script averages the atoms' charges, and gives any maximum of the density on a bond between two like atoms of a non-metal or metalloid to those atoms.", "Electrons between the atoms, as in an electride, count as an atom's unless the density has a maximum there.", "The values leave out spin–orbit coupling."], "values": {"mean_charges_e": {"La": 1.69, "Au": -0.87, "Zn": 0.32}, "charges_of_unlike_sites_e": {"Au1": -0.88, "Au2": -0.74, "Au3": -0.99, "Zn1": 0.4, "Zn2": 0.28}, "mean_basin_volumes_Å3": {"La": 22.1, "Au": 24.5, "Zn": 14.0}}, "structure": {"cell": {"a": 10.83, "b": 12.527, "c": 6.155}, "sites": [["La", "8j", 0.2238, 0.1353, 0], ["Au", "4a", 0, 0, 0.25], ["Au", "8g", 0, 0.2825, 0.25], ["Au", "8j", 0.1704, 0.4045, 0], ["Zn", "4b", 0.5, 0, 0.25], ["Zn", "8j", 0.1017, 0.8574, 0]], "relaxed_in": "r²SCAN", "starting_structure": "a calculated one from the Alexandria database"}, "ground_state": {"method": "r²SCAN", "program": "our DFT code", "energy_above_hull_meV_per_atom": 33, "magnetic_order": "none"}, "run_times": {"this_property": ["Our DFT code, r²SCAN single point with Bader charges (20 atoms, 256 k-points): 21 s on 16 vCPUs (AMD EPYC)."]}}